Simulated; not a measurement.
{"formula": "C4H20N4O6P2Zn", "space_group": "P2_1/c", "property": "band gap", "method": {"name": "HSE06, without phonons or spin–orbit coupling, but for the values that name the coupling", "program": "dft"}, "notes": ["HSE06's band edges were sought on its k-mesh, at points where the ground state's bands lie at or near their edges, and where its own levels pointed to a narrower gap. So a place that symmetry doesn't fix is usually taken from those bands, and is only rough.", "Coordinates of k are in the reciprocal axes of the conventional cell."], "values": {"band_gap_eV": 5.79, "gap_type": "indirect", "valence_top_at": "zone-boundary point k = (0, 0.5, 0.5)", "conduction_bottom_at": "Γ", "least_direct_gap_eV": 6.16, "least_direct_gap_at": "near k = (0.06, 0, 0.23)", "band_gap_with_spin_orbit_eV": 5.79}, "structure": {"cell": {"a": 5.616, "b": 16.787, "c": 6.252, "beta": 89.72}, "sites": [["N", "4e", 0.1044, 0.1191, 0.9371], ["N", "4e", 0.2304, 0.5435, 0.2338], ["H", "4e", 0.0348, 0.7196, 0.7339], ["H", "4e", 0.0697, 0.0812, 0.4399], ["H", "4e", 0.1131, 0.6585, 0.1541], ["H", "4e", 0.1764, 0.1474, 0.0669], ["H", "4e", 0.2164, 0.6837, 0.5216], ["H", "4e", 0.2413, 0.1197, 0.8281], ["H", "4e", 0.2867, 0.4942, 0.1529], ["H", "4e", 0.3844, 0.5677, 0.2894], ["H", "4e", 0.4336, 0.1835, 0.3823], ["H", "4e", 0.4424, 0.2554, 0.2195], ["Zn", "2a", 0, 0, 0], ["C", "4e", 0.0947, 0.6656, 0.6505], ["C", "4e", 0.1157, 0.599, 0.0836], ["P", "4e", 0.2726, 0.6034, 0.8279], ["O", "4e", 0.2773, 0.5207, 0.7312], ["O", "4e", 0.416, 0.1981, 0.2314], ["O", "4e", 0.487, 0.1427, 0.6354]], "relaxed_in": "r²SCAN+rVV10", "starting_structure": "a measured one from the Crystallography Open Database"}, "ground_state": {"method": "r²SCAN+rVV10", "program": "dft", "energy_above_hull_meV_per_atom": 129, "band_gap_eV": 4.58, "magnetic_order": "none"}, "notes_on_the_results": {"notes": ["Spin–orbit coupling doesn't change the gap in r²SCAN on this structure, and so is taken not to change HSE06's."], "on_the_method": {"known_error": "In our tests on crystals other than halides to which it gave 4 to 6 eV, HSE06 missed 14 measured band gaps by 0.4 eV on average, nearly always too narrow, and 28 edges of absorption by as much, either way."}}, "run_times": {"this_property": ["HSE06 single point with band energies (74 atoms, 12 k-points, bands at 7 k-points): 62 s on 16 vCPUs (AMD EPYC).", "r²SCAN single point, 2 runs (74 atoms): 8 s (16 k-points) and 22 s (72 k-points) on 16 vCPUs (AMD EPYC).", "r²SCAN single point with band energies, 3 runs (74 atoms, 16 k-points): from 15 s (bands at 10 k-points) to 27 s (bands at 64 k-points) on 16 vCPUs (AMD EPYC), summing to 60 s.", "r²SCAN+SOC single point with band energies (74 atoms, 16 k-points, with a search for the band edges over many further k-points): 47 s on 16 vCPUs (AMD EPYC).", "Together these used 53 vCPU-minutes.", "Of these, the runs added for a study of the band edges with spin–orbit coupling (methods run: r²SCAN, r²SCAN+SOC) used 37 vCPU-minutes.", "A calculation may also rest on runs that weren't added for it."]}}